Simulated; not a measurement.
{"formula": "CsGa3I8", "space_group": "C2/m", "property": "relaxed structure and formation energy", "method": {"name": "r²SCAN+rVV10", "program": "our DFT code"}, "notes": ["The values with spin–orbit coupling rest on a further run, with no atom moved. All the others leave it out. In our tests on six compounds, our DFT code and VASP differed by 0.01 eV per atom on average in the coupling's effect on the formation energy.", "The hull is built from a list of measured and predicted phases of these elements, in the same method. Most of those were relaxed by a learned potential and then loosely by DFT, which in a few left the potential's cell as it was.", "A label such as Ga1 counts that element's sites, in the structure's order.", "The formation energy is relative to bcc Cs, α-Ga and solid I₂.", "Our list of phases has no other structure of this formula, so none was compared.", "The gap of a halide in r²SCAN+rVV10 is typically 25 to 35% too narrow, by our tests."], "structure": {"cell": {"a": 11.797, "b": 8.373, "c": 11.135, "beta": 99.49}, "sites": [["Cs", "2a", 0, 0, 0], ["Ga", "2c", 0, 0, 0.5], ["Ga", "4i", 0.4152, 0, 0.7238], ["I", "4i", 0.2743, 0, 0.5248], ["I", "4i", 0.3259, 0, 0.9183], ["I", "8j", 0.0488, 0.2555, 0.7276]], "relaxed_in": "r²SCAN+rVV10", "before_relaxation": {"source": "a calculated one from the Alexandria database", "space_group": "C2/m", "cell": {"a": 12.588, "b": 8.58, "c": 11.588, "beta": 97.28}, "sites": [["Cs", "2a", 0, 0, 0], ["Ga", "2c", 0, 0, 0.5], ["Ga", "4i", 0.399, 0, 0.724], ["I", "4i", 0.2624, 0, 0.5392], ["I", "4i", 0.3184, 0, 0.9182], ["I", "8j", 0.0244, 0.2575, 0.7204]]}}, "values": {"formation_energy_eV_per_atom": -0.714, "energy_above_hull_meV_per_atom": 58, "cohesive_energy_eV_per_atom": 2.51, "band_gap_eV": 2.07, "gap_is_direct": false, "least_direct_gap_eV": 2.3, "density_g_per_cm3": 4.16, "volume_Å3_per_atom": 45.2, "magnetic_order": "none", "formation_energy_with_spin_orbit_eV_per_atom": -0.702, "band_gap_with_spin_orbit_eV": 2.04, "least_direct_gap_with_spin_orbit_eV": 2.24, "dimensions_of_bonding": 3, "is_polar": false, "nearest_neighbours_Å": {"Ga–I": 2.54, "Cs–I": 3.83}, "neighbours": {"Cs": "10 I (4 at 3.83, 2 at 4.09 and 4 at 4.69 Å)", "Ga1": "6 I (2 at 3.20 and 4 at 3.29 Å) [GaI₆ octahedron, angles 81 to 99°]", "Ga2": "4 I (1 at 2.54, 1 at 2.56 and 2 at 2.58 Å) [GaI₄ tetrahedron, angles 105 to 116°]", "I1": "2 Ga at 2.54 and 3.20 Å (126° apart)", "I2": "1 Ga at 2.56 Å and 3 Cs (1 at 4.09 and 2 at 4.69 Å)", "I3": "2 Ga at 2.58 and 3.29 Å (118° apart) and 1 Cs at 3.83 Å"}, "lowest_mixture_of_other_formulas": [{"formula": "GaI2", "space_group": "C2/m", "share_of_atoms": 0.5, "formation_energy_eV_per_atom": -0.499, "structure_is_by_analogy": true}, {"formula": "CsGaI4", "space_group": "P2_1/c", "share_of_atoms": 0.5, "formation_energy_eV_per_atom": -1.044, "structure_is_by_analogy": true}], "energy_above_that_mixture_meV_per_atom": 58}, "notes_on_the_results": {"notes": ["DFT reaches this structure both by itself and after a learned potential has taken the relaxation's first steps. No distortion of lower symmetry was looked for, except any that an order of spins or orbitals brings, so the crystal may be unstable against one.", "Through its 6 I, Ga1 shares corners with 6 Ga (Ga–I–Ga 118 to 126°). Through its 4 I, Ga2 shares corners with 3 Ga (Ga–I–Ga 118 to 126°). That count leaves out Cs.", "The GaI₂ in the mixture lies 15 meV per atom below a measured form, which is in space group R3c (COD 1537330).", "No moments survive from a start with parallel spins.", "The band gap is indirect, from a point near k = (0, 0.4, 0) to the zone-boundary point k = (1, 0, −0.5). The least direct gap lies at the zone-boundary point k = (0, 0, 0.5). Here k is in the reciprocal axes of the conventional cell."], "on_the_method": {"known_error": "On compounds with a large volume per atom in our tests, it missed measured formation enthalpies by 0.06 eV per atom and volumes by 1.7% on average. Its competing phases and elements may have used any of our builds. Put on one zero, their energies agreed within 0.13 meV per atom in nine of ten, but about one magnetic run in fifty ended in another state."}}, "run_times": {"relaxation_and_ground_state": ["The learned potential PET-MAD, first guess at the structure, which DFT may not use (12 atoms): 9 s on 4 vCPUs (Intel Xeon).", "Our DFT code, r²SCAN+rVV10 single point, 3 runs (12 atoms): from 15 s (16 k-points) to 38 s (18 k-points, spin-polarised) on 4 vCPUs (Intel Xeon), summing to 89 s.", "Our DFT code, r²SCAN+rVV10 relaxation, 4 runs (12 atoms): from 6 s (16 k-points, 2 steps) to 21 s (16 k-points, 7 steps) on 16 vCPUs (Intel Xeon), summing to 57 s.", "Our DFT code, r²SCAN+rVV10 single point with band energies, 2 runs (12 atoms, 18 k-points): 22 s (bands at 56 k-points) and 23 s (bands at 40 k-points) on 16 vCPUs (Intel Xeon).", "Our DFT code, r²SCAN+rVV10+SOC single point with band energies (12 atoms, 16 k-points, bands at 11 k-points): 37 s on 16 vCPUs (Intel Xeon).", "Together these used 44 vCPU-minutes."]}}